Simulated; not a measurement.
{"formula": "PbCl2", "space_group": "Pnma", "property": "relaxed structure and ground state", "method": {"name": "r²SCAN", "program": "dft", "spin_orbit_shift_from": {"band gap": "r²SCAN+SOC", "formation energy": "r²SCAN+SOC"}, "in_general": "The crystal is relaxed with density functional theory in a plane-wave PAW code, using r²SCAN, a meta-GGA functional, with spin. DFT starts from a learned potential's guess (PET-MAD or PET-OMat) where that lies near the starting structure, and from the starting structure too where the guess goes far. A few collinear magnetic orders are tried wherever a moment survives, and the relaxation keeps the starting symmetry unless such an order lowers it. All this is at 0 K, for perfectly ordered crystals, without zero-point energy, spin–orbit coupling, a Hubbard U or long-range dispersion forces."}, "structure": {"cell": {"a": 7.673, "b": 4.551, "c": 9.18}, "sites": [["Pb", "4c", 0.2367, 0.25, 0.0896], ["Cl", "4c", 0.0167, 0.25, 0.8422], ["Cl", "4c", 0.1419, 0.25, 0.4219]], "relaxed_in": "r²SCAN", "starting_structure": "a measured one from the Crystallography Open Database", "before_relaxation": {"space_group": "Pnma", "cell": {"a": 7.608, "b": 4.525, "c": 9.03}, "sites": [["Pb", "4c", 0.2383, 0.25, 0.0956], ["Cl", "4c", 0.0232, 0.25, 0.837], ["Cl", "4c", 0.139, 0.25, 0.4258]]}}, "values": {"volume_Å3_per_atom": 26.71, "density_g_per_cm3": 5.76, "formation_energy_eV_per_atom": -1.399, "cohesive_energy_eV_per_atom": 3.2, "band_gap_eV": 4.3, "least_direct_gap_eV": 4.43, "formation_energy_with_spin_orbit_eV_per_atom": -1.29, "band_gap_with_spin_orbit_eV": 3.59, "magnetic_order": "none"}, "measured": ["Measured at an unlisted temperature: a = 7.608 Å, b = 4.525 Å and c = 9.030 Å (Wyckoff, Crystal Structures, volume 1, 1963; COD 9009195). The relaxed volume is 3.1% larger. In the measured cell, the relaxed fractional coordinates put every atom within 0.07 Å of its measured place."], "notes_on_the_results": {"notes": ["Relaxed PbCl₂: space group Pnma, 12 atoms in the primitive cell, 26.71 Å³ per atom, 5.76 g/cm³", "Neighbours: Pb has 7 Cl at 2.83 to 3.14 Å [2 more Cl at 3.76 Å]. Cl1 has 3 Pb (1 at 2.83 and 2 at 3.06 Å). Cl2 has 4 Pb (2 at 2.90, 1 at 3.11 and 1 at 3.14 Å).", "Formation energy: −1.399 eV per atom, from fcc Pb (space group Fm-3m) and Cl₂ molecules.", "Magnetism: no moments survive from a start with parallel spins.", "Band gap (r²SCAN): 4.30 eV, indirect, from a point near k = (0, 0.48, 0) to a point near k = (0.38, 0, 0.39). The least direct gap is 4.43 eV, at a point near k = (0.41, 0, 0.39). Here k is in the reciprocal axes of the conventional cell.", "Band gap in r²SCAN, with spin–orbit coupling: 3.59 eV, against 4.30 eV without it. With it the least direct gap is 3.71 eV.", "In r²SCAN the coupling raises the formation energy by 0.109 eV per atom, to −1.290."]}, "run_times": {"this_calculation": ["r²SCAN single point, 2 runs (12 atoms): 7 s (24 k-points) and 21 s (45 k-points, spin-polarised) on 4 vCPUs (AMD EPYC).", "r²SCAN relaxation (12 atoms, 45 k-points, 7 steps): 31 s on 4 vCPUs (AMD EPYC).", "r²SCAN relaxation (12 atoms, 120 k-points, 2 steps): 20 s on 16 vCPUs (Intel Xeon).", "r²SCAN single point with band energies, 2 runs (12 atoms, 45 k-points): 8 s (bands at 59 k-points) and 10 s (bands at 69 k-points) on 16 vCPUs.", "r²SCAN single point with band energies, 2 runs (12 atoms, 45 k-points): 13 s (bands at 20 k-points) and 14 s (bands at 49 k-points) on 4 vCPUs (AMD EPYC).", "r²SCAN+SOC single point with band energies, 2 runs (12 atoms, 24 k-points): 24 s (bands at 16 k-points) and 6.6 min (with a search for the band edges over many further k-points) on 16 vCPUs.", "Together these used 2.1 vCPU-hours."]}}